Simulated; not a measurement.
{"formula": "Cs3UCl6", "space_group": "P2_1/c", "property": "electric field gradients and quadrupole couplings", "method": {"name": "r²SCAN+U (U = 1 eV on uranium)", "program": "dft", "known_error": "In our tests on 74 crystals, none a known magnet or with a U, 83 quadrupole couplings lay typically 10% from the measured ones, but small ones can be far off, and in four salts with nearly degenerate d orbitals Fe's Mössbauer splittings were mostly 1.6 to 3 times too large."}, "notes": ["The gradients are for atoms at rest. Vzz is the tensor's principal value of largest size. A coupling is the size of eQVzz/h, for the isotope's tabulated quadrupole moment Q (Stone, IAEA, INDC(NDS)-0833, 2021). A site's number counts its element's sites in the structure's order.", "Spin–orbit coupling is left out, which can move the gradients at and beside U. In our tests it moved some heavy elements' by next to nothing, and Bi's in Bi₂Se₃ by over half.", "The gradients are those of the magnetic state, whose order, uneven filling of the orbitals or slight distortion can give a site a gradient or an asymmetry that the structure's symmetry forbids. Where it makes a site's atoms differ, the largest is given. An NQR line leaves out the hyperfine field of that order, which would split it.", "The remaining notes are on the crystal's structure and ground state.", "The ground state's moments on uranium are the spins alone, without the orbital moments that spin–orbit coupling brings. The real moments on uranium, and their order, may be quite different, or they may vanish.", "In our tests on UO₂, CeO₂ and CeF₃, the gap in r²SCAN+U was about 1 to 3 eV too narrow (against the measured gaps in Chen and Kaltsoyannis, J. Phys. Chem. C 126, 11426, 2022; Lukens et al., Chemical Science, 2023; and Itoh et al., Journal of Luminescence, 2009).", "With spin–orbit coupling a gap in r²SCAN+U is usually too narrow, so it needn't be nearer the real one than the gap without.", "r²SCAN+U can choose the wrong magnetic order, or give one to a crystal that really has none."], "caution": "Some of these results are doubtful; see the notes after them.", "values": {"sites": {"Cs1": {"Vzz_1e21_V_per_m2": -3.06, "asymmetry": 0.88, "isotope": "133Cs", "quadrupole_coupling_size_MHz": 0.254, "highest_NQR_line_MHz": 0.05}, "Cs2": {"Vzz_1e21_V_per_m2": 3.58, "asymmetry": 0.81, "isotope": "133Cs", "quadrupole_coupling_size_MHz": 0.297, "highest_NQR_line_MHz": 0.059}, "U": {"Vzz_1e21_V_per_m2": null}, "Cl1": {"Vzz_1e21_V_per_m2": 2.3, "asymmetry": 0.46, "Vzz_axis": "towards a neighbouring U", "isotope": "35Cl", "quadrupole_coupling_size_MHz": 4.54, "highest_NQR_line_MHz": 2.35}, "Cl2": {"Vzz_1e21_V_per_m2": 2.99, "asymmetry": 0.39, "Vzz_axis": "towards a neighbouring U", "isotope": "35Cl", "quadrupole_coupling_size_MHz": 5.91, "highest_NQR_line_MHz": 3.03}, "Cl3": {"Vzz_1e21_V_per_m2": 2.54, "asymmetry": 0.39, "Vzz_axis": "towards a neighbouring U", "isotope": "35Cl", "quadrupole_coupling_size_MHz": 5.02, "highest_NQR_line_MHz": 2.58}}}, "structure": {"cell": {"a": 8.092, "b": 8.671, "c": 13.822, "beta": 123.63}, "sites": [["Cs", "2a", 0, 0, 0], ["Cs", "4e", 0.2161, 0.0687, 0.7433], ["U", "2d", 0.5, 0, 0.5], ["Cl", "4e", 0.175, 0.1729, 0.453], ["Cl", "4e", 0.2623, 0.7366, 0.4266], ["Cl", "4e", 0.3973, 0.0571, 0.276]], "relaxed_in": "r²SCAN+U (U = 1 eV on uranium)", "starting_structure": "a calculated one from the Alexandria database"}, "ground_state": {"method": "r²SCAN+U", "program": "dft", "energy_above_hull_meV_per_atom": 16, "magnetic_order": "ferromagnetic", "kind_of_order_is_decided_in_this_method": false}, "notes_on_the_results": {"notes": ["In 10²¹ V/m², Vzz comes out as +3.68 (asymmetry 0.58) at U. That isn't given as a value, since the f shell may be partly filled, and this calculation can't be relied on for which of its orbitals are filled.", "By Löwdin's projections, Cl1's p orbital along the axis of Vzz holds 1.77 electrons, and the two across it 1.85 each on average; Cl2's p orbital along the axis of Vzz holds 1.77 electrons, and the two across it 1.86 each on average; Cl3's p orbital along the axis of Vzz holds 1.77 electrons, and the two across it 1.84 each on average. These counts move charge from anions to cations, so they compare only between sites with like neighbours, and to about 0.03 electron. In our tests an imbalance of under 0.2 electron followed the gradient poorly.", "Where the asymmetry is near 1, Vzz's sign and axis say little.", "The remaining notes are on the crystal's structure and ground state.", "The crystal lies 16 meV per atom above another structure of this formula, one built by analogy with a form of Cs₃PrCl₆, in space group C2/c.", "The magnetic order is undecided, since the lowest states are too close to rank with confidence. The spins lie 8.1 Å or more apart and hardly couple, so they would be paramagnetic at all but the lowest temperatures.", "The electrons with a U may settle in several states, and this is the lowest that a search found in this cell."]}, "run_times": {"this_property": ["r²SCAN+U single point with electric field gradients (20 atoms, 60 k-points, spin-polarised): 61 s on 16 vCPUs (Intel Xeon).", "r²SCAN+U single point (20 atoms, 60 k-points, spin-polarised): 34 s on 16 vCPUs (AMD EPYC).", "Together these used 25 vCPU-minutes."]}}